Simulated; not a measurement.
{"formula": "Pd3PtAu6", "space_group": "P2_1/m", "property": "electric field gradients and quadrupole couplings", "method": {"name": "r²SCAN", "program": "our DFT code", "known_error": "These runs use's own PAW data, which differ from the ground state's."}, "notes": ["The gradients are for atoms at rest. Vzz is the tensor's principal value of largest size. A coupling is the size of eQVzz/h, for the isotope's tabulated quadrupole moment Q (Stone, IAEA, INDC(NDS)-0833, 2021). A site's number counts its element's sites in the structure's order.", "Spin–orbit coupling is left out, which can move the gradients at and beside Pt and Au. In our tests it moved some heavy elements' by next to nothing, and Bi's in Bi₂Se₃ by over half.", "We haven't compared a gradient at Pt with measurement, so the known error doesn't cover it."], "caution": "Some of these results are doubtful; see the notes after them.", "values": {"sites": {"Pd1": {"Vzz_1e21_V_per_m2": -1.06, "asymmetry": 0.01, "isotope": "105Pd", "quadrupole_coupling_size_MHz": 17.0, "highest_NQR_line_MHz": 5.1}, "Pd2": {"Vzz_1e21_V_per_m2": -2.13, "asymmetry": 0.02, "isotope": "105Pd", "quadrupole_coupling_size_MHz": 34.0, "highest_NQR_line_MHz": 10.2}, "Pd3": {"Vzz_1e21_V_per_m2": 0.74, "asymmetry": 0.06, "isotope": "105Pd", "quadrupole_coupling_size_MHz": 11.8, "highest_NQR_line_MHz": 3.55}, "Pt": {"Vzz_1e21_V_per_m2": -5.75, "asymmetry": 0.24}, "Au1": {"Vzz_1e21_V_per_m2": -3.14, "asymmetry": 0.0, "Vzz_axis": "at 66° to its shortest bond (to Pd)", "isotope": "197Au", "quadrupole_coupling_size_MHz": 41.6, "highest_NQR_line_MHz": 20.8}, "Au2": {"Vzz_1e21_V_per_m2": 2.28, "asymmetry": 0.09, "Vzz_axis": "at 48° to its shortest bond (to Pd)", "isotope": "197Au", "quadrupole_coupling_size_MHz": 30.1, "highest_NQR_line_MHz": 15.1}, "Au3": {"Vzz_1e21_V_per_m2": -1.34, "asymmetry": 0.28, "Vzz_axis": "at 51° to its shortest bond (to Pd)", "isotope": "197Au", "quadrupole_coupling_size_MHz": 17.7, "highest_NQR_line_MHz": 8.97}, "Au4": {"Vzz_1e21_V_per_m2": 1.8, "asymmetry": 0.54, "Vzz_axis": "at 51° to its shortest bond (to Pd)", "isotope": "197Au", "quadrupole_coupling_size_MHz": 23.8, "highest_NQR_line_MHz": 12.5}, "Au5": {"Vzz_1e21_V_per_m2": 2.33, "asymmetry": 0.74, "Vzz_axis": "along b", "isotope": "197Au", "quadrupole_coupling_size_MHz": 30.8, "highest_NQR_line_MHz": 16.8}, "Au6": {"Vzz_1e21_V_per_m2": 2.38, "asymmetry": 0.98, "isotope": "197Au", "quadrupole_coupling_size_MHz": 31.5, "highest_NQR_line_MHz": 18.1}}}, "structure": {"cell": {"a": 5.705, "b": 4.046, "c": 14.251, "beta": 90.35}, "sites": [["Pd", "2e", 0.1267, 0.25, 0.2496], ["Pd", "2e", 0.1307, 0.25, 0.8518], ["Pd", "2e", 0.6284, 0.25, 0.4497], ["Pt", "2e", 0.6203, 0.25, 0.0484], ["Au", "2e", 0.1203, 0.25, 0.0511], ["Au", "2e", 0.1205, 0.25, 0.6527], ["Au", "2e", 0.1302, 0.25, 0.4503], ["Au", "2e", 0.6197, 0.25, 0.6487], ["Au", "2e", 0.6295, 0.25, 0.2474], ["Au", "2e", 0.6293, 0.25, 0.8503]], "relaxed_in": "r²SCAN", "starting_structure": "a calculated one from the Alexandria database"}, "ground_state": {"method": "r²SCAN", "program": "our DFT code", "energy_above_hull_meV_per_atom": 29, "magnetic_order": "none"}, "notes_on_the_results": {"notes": ["At Au1, a coarser mesh of k-points changes the gradient by 13%.", "At Au2, a coarser mesh of k-points changes the gradient by 9%.", "At Au3, a coarser mesh of k-points changes the gradient by 18%.", "At Au4, a coarser mesh of k-points changes the gradient by 12%.", "At Au5, a coarser mesh of k-points changes the gradient by 11%.", "At Au6, a coarser mesh of k-points changes the gradient by 12%.", "By Löwdin's projections in our DFT code, Au1's d orbitals hold 9.71 electrons, and dxy + dx²−y² − (dxz + dyz)/2 − dz² is +0.01, with z along the axis of Vzz; Au5's d orbitals hold 9.74 electrons, and dxy + dx²−y² − (dxz + dyz)/2 − dz² is 0.00, with z along the axis of Vzz; Au6's d orbitals hold 9.73 electrons, and dxy + dx²−y² − (dxz + dyz)/2 − dz² is 0.00, with z along the axis of Vzz. These counts move charge from anions to cations, so they compare only between sites with like neighbours, and to about 0.03 electron. A positive imbalance makes Vzz more positive, but uneven p orbitals, which aren't counted, often outweigh it.", "The gradient at Pd1, Pd2, Pd3 and Pt is what is left of large parts that cancel. In our repeats of gradients over 0.3 × 10²¹ V/m² that passed our other checks, our DFT code's and VASP's sizes differed by over a quarter at 3 of 36 sites of Pd.", "The gradient at Au1, Au2, Au3, Au4, Au5 and Au6 is less sure than the known error says. Those of linear gold(I) were 11 to 38% too small, and those of square-planar gold(III) up to 1.9 mm/s off, most of all where the measured one is near zero.", "At Pd1, Pd2, Pd3 and Pt, a coarser mesh of k-points may change the gradient by up to a quarter, or by 0.04 × 10²¹ V/m² where it is small.", "Where the asymmetry is near 1, Vzz's sign and axis say little."]}, "run_times": {"this_property": ["Our DFT code, r²SCAN single point with electric field gradients (20 atoms, 576 k-points): 61 s on 16 vCPUs (Intel Xeon).", "Our DFT code, r²SCAN single point with electric field gradients on a coarser k-mesh as a check (20 atoms, 280 k-points): 31 s on 16 vCPUs (Intel Xeon).", "Our DFT code, r²SCAN single point (20 atoms, 280 k-points): 92 s on 16 vCPUs (Intel Xeon).", "Together these used 49 vCPU-minutes."]}}